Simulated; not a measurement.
{"formula": "AgPS3", "space_group": "C2/m", "property": "phonon spectrum", "method": {"name": "harmonic phonons by finite displacements in r²SCAN", "program": "The DFT code for the forces and phonopy 4.13 for the interpolation, with our own scripts for the force constants and sums", "known_error": "In our tests of r²SCAN on insulators without moments, the highest optical frequency at Γ, without any longitudinal shift, was typically 1.3% from the measured one (91 crystals) and the entropy at 298 K 1.2% (62), with nine in ten within about 6 and 4%, but one soft polar mode was 30% too low."}, "notes": ["The force constants are from frozen waves at 6 distinct wavevectors, on a superlattice that is at least 13 Å across.", "The LO–TO splitting is from Born charges and ε∞ found by perturbation theory with r²SCAN.", "The optical frequencies at Γ are without the shift of the longitudinal modes.", "The sums over the modes are given whether or not the crystal survives to each temperature, and leave out anharmonicity and thermal expansion.", "An instability between the calculated wavevectors could be missed, as could a weak one to a uniform strain.", "The Debye temperature is that of a Debye spectrum with the same mean frequency, and can lie far from the usual one, which rests on the sound waves.", "Wavevectors q are in the reciprocal axes of the conventional cell.", "The remaining notes are on the crystal's structure and ground state.", "r²SCAN puts Cu's and Ag's filled d levels too high, so such a compound's gap is typically 0.6 to 1.1 eV too narrow, and can close."], "caution": "Some of these results are doubtful; see the notes after them.", "values": {"has_imaginary_modes": false, "highest_frequency_cm-1": 635, "optical_frequencies_at_gamma_cm-1": [35, 50, 62, 64, 85, 87, 92, 106, 142, 148, 179, 189, 201, 207, 234, 240, 255, 255, 295, 372, 385, 418, 484, 540, 575, 593, 603], "highest_longitudinal_frequency_at_gamma_cm-1": 635, "frequencies_at_zone_boundary_cm-1": {"q = (1/2, 1/2, 0)": [21, 27, 37, 46, 54, 55, 67, 91, 102, 108, 131, 139, 146, 178, 192, 200, 210, 214, 240, 250, 257, 296, 372, 388, 416, 499, 537, 578, 596, 607], "q = (1, 0, 0)": [22, 31, 46, 47, 51, 56, 67, 76, 100, 104, 125, 141, 145, 181, 197, 205, 218, 230, 234, 245, 250, 298, 370, 386, 417, 507, 527, 582, 586, 621], "q = (1, 0, 1/2)": [27, 32, 36, 46, 47, 53, 53, 100, 100, 101, 117, 118, 161, 161, 196, 201, 214, 221, 249, 249, 258, 295, 372, 389, 420, 535, 537, 578, 597, 600], "q = (1/2, 1/2, 1/2)": [27, 31, 34, 50, 52, 54, 60, 88, 103, 103, 115, 135, 146, 181, 193, 199, 212, 233, 242, 250, 251, 293, 371, 385, 416, 503, 533, 570, 602, 610], "q = (0, 0, 1/2)": [36, 37, 47, 50, 53, 54, 56, 67, 113, 114, 142, 145, 163, 180, 184, 187, 204, 211, 243, 253, 257, 298, 371, 385, 415, 500, 529, 564, 607, 635]}, "dispersion_cm-1": {"(ζ, 0, 0)": {"ζ = 0": [0, 0, 0, 35, 50, 62, 64, 85, 92, 95, 106, 142, 148, 179, 189, 201, 207, 234, 244, 255, 256, 295, 372, 390, 418, 519, 540, 575, 603, 612], "ζ = 1/2*": [30, 31, 37, 45, 50, 53, 70, 71, 92, 114, 133, 134, 151, 178, 193, 200, 212, 213, 242, 250, 257, 297, 372, 389, 418, 512, 534, 583, 592, 620], "ζ = 1": [22, 31, 46, 47, 51, 56, 67, 76, 100, 104, 125, 141, 145, 181, 197, 205, 218, 230, 234, 245, 250, 298, 370, 386, 417, 507, 527, 582, 586, 621]}, "(0, ζ, 0)": {"ζ = 0": [0, 0, 0, 35, 50, 62, 64, 85, 87, 98, 106, 142, 148, 180, 189, 201, 210, 234, 240, 255, 255, 295, 372, 385, 418, 484, 542, 575, 593, 603], "ζ = 1/2*": [20, 32, 37, 43, 50, 64, 66, 78, 94, 99, 119, 144, 146, 181, 188, 204, 215, 234, 236, 248, 252, 295, 370, 388, 416, 492, 535, 578, 587, 611], "ζ = 1": [22, 31, 46, 47, 51, 56, 67, 76, 100, 104, 125, 141, 145, 181, 197, 205, 218, 230, 234, 245, 250, 298, 370, 386, 417, 507, 527, 582, 586, 621]}, "(0, 0, ζ)": {"ζ = 0": [0, 0, 0, 35, 50, 62, 64, 85, 90, 92, 112, 142, 148, 179, 189, 201, 207, 234, 240, 255, 256, 295, 372, 386, 418, 485, 540, 575, 603, 635], "ζ = 1/4*": [27, 27, 36, 42, 54, 55, 61, 73, 103, 110, 128, 139, 147, 180, 189, 197, 206, 221, 244, 253, 256, 297, 371, 385, 417, 491, 534, 572, 605, 634], "ζ = 1/2": [36, 37, 47, 50, 53, 54, 56, 67, 113, 114, 142, 145, 163, 180, 184, 187, 204, 211, 243, 253, 257, 298, 371, 385, 415, 500, 529, 564, 607, 635]}}, "density_of_states": {"bin_width_cm-1": 40, "percent_of_modes": [10, 14, 11, 8, 9, 9, 9, 3, 0, 7, 3, 0, 3, 4, 6, 4]}, "mean_frequency_cm-1": 235, "mean_frequency_by_element_cm-1": {"Ag": 60, "P": 391, "S": 242}, "debye_temperature_of_the_mean_frequency_K": 451, "widest_gap_cm-1": 71, "branch_groups": [{"branches": 21, "range_cm-1": [0, 258], "kinetic_energy_percent": {"S": 62, "Ag": 29}}, {"branches": 1, "range_cm-1": [293, 299], "kinetic_energy_percent": {"S": 74, "P": 26}}, {"branches": 1, "range_cm-1": [370, 372], "kinetic_energy_percent": {"P": 53, "S": 47}}, {"branches": 1, "range_cm-1": [384, 391], "kinetic_energy_percent": {"S": 88, "P": 12}}, {"branches": 1, "range_cm-1": [415, 420], "kinetic_energy_percent": {"S": 100}}, {"branches": 2, "range_cm-1": [484, 542], "kinetic_energy_percent": {"P": 57, "S": 43}}, {"branches": 3, "range_cm-1": [564, 635], "kinetic_energy_percent": {"P": 63, "S": 37}}], "zero_point_energy_meV_per_atom": 43.7, "vibrational_free_energy_meV_per_atom": {"50 K": 42, "100 K": 37, "200 K": 17, "298 K": -12, "600 K": -143, "1000 K": -373}, "vibrational_entropy_J_per_K_mol_atoms": {"50 K": 6.2, "100 K": 13.5, "200 K": 24.7, "298 K": 32.8, "600 K": 48.9, "1000 K": 61.3}, "isochoric_heat_capacity_J_per_K_mol_atoms": {"50 K": 7.8, "100 K": 13.3, "200 K": 19.0, "298 K": 21.6, "600 K": 24.0, "1000 K": 24.6}, "isochoric_specific_heat_at_298_K_J_per_g_K": 0.459, "mean_on_site_force_constant_N_per_m": {"Ag": 34, "P": 351, "S": 153}, "rms_displacement_along_one_axis_at_298_K_Å": null, "rms_displacement_along_one_axis_at_0_K_Å": null, "rms_displacement_by_axis_at_298_K_Å": null}, "structure": {"cell": {"a": 11.604, "b": 7.022, "c": 7.064, "beta": 129.31}, "sites": [["Ag", "4g", 0, 0.23, 0], ["P", "4i", 0.1523, 0, 0.5886], ["S", "4h", 0, 0.2215, 0.5], ["S", "4i", 0.2, 0, 0.3601], ["S", "4i", 0.3227, 0, 0.9469]], "relaxed_in": "r²SCAN", "starting_structure": "a measured one from the Crystallography Open Database"}, "ground_state": {"method": "r²SCAN", "program": "dft", "energy_above_hull_meV_per_atom": 6, "magnetic_order": "none"}, "notes_on_the_results": {"notes": ["No mode is imaginary at the wavevectors that were calculated. Between them the interpolation dips to 15i cm⁻¹ in a few modes, which is probably its own error. Calculated directly at q = (2/5, 0, −1/5), where it gave 11i, the lowest mode is 14 cm⁻¹.", "The zone's boundary is listed only where a wave doubles the cell. The softest mode there has 69% of its kinetic energy on Ag and 28% on S. Ag moves furthest.", "The displacements are unsettled and may be far off, and the sums at 50 to 200 K are less sure than the rest, since they rest on the longest waves, which the interpolation makes too soft.", "The dispersion's lines are in the reciprocal axes of the conventional cell, and run from Γ up to the wave that doubles the primitive cell. A point with * is interpolated, which is least sure for the lowest branches, and can make a real mode imaginary. At ζ = 0 the longitudinal modes have their shift for that direction. Here the interpolation may well make the lowest modes too soft.", "The remaining notes are on the crystal's structure and ground state.", "Its volume ends 5% larger than in the measured structure from which it began, which is beyond the usual error."]}, "run_times": {"this_property": ["r²SCAN single point, 22 runs (10 atoms): from 16 s to 33 s (both of those: 128 k-points) on 4 vCPUs (AMD EPYC), summing to 9.1 min.", "r²SCAN single point, 69 runs: from 12 s (20 atoms, 64 k-points) to 57 s (50 atoms, 25 k-points) on 16 vCPUs, summing to 23 min.", "r²SCAN DFPT permittivity and Born charges with their ground state (10 atoms, 4×4×4 k-mesh, further k-points of its own for the field's response): 10 s on 16 vCPUs (AMD EPYC).", "phonopy, phonon spectrum and thermal properties from given force constants (10 atoms): 4 s on 4 vCPUs (AMD EPYC).", "phonopy, phonon density of states from given force constants (10 atoms): 3 s on 4 vCPUs (AMD EPYC).", "phonopy, phonon dispersion from given force constants (10 atoms): 2 s on 4 vCPUs (AMD EPYC).", "Together these used 6.9 vCPU-hours."]}}